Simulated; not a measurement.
{"formula": "TiCuAgZn", "space_group": "F-43m", "property": "orbital make-up of the electronic states", "method": {"name": "r²SCAN, with Löwdin's projections of the states", "program": "our DFT code", "known_error": "In our tests on 61 crystals, our DFT code and VASP agreed within 0.05 eV on a centre and 1 point on a share nine times in ten, but another choice of orbitals often changes a share by 10 to 60% of itself, and typically moves a centre by 0.1 eV, or by 0.3 for an early metal's d and 0.7 for a metal's p."}, "notes": ["Our DFT code projects the states on free atoms' orbitals, made orthogonal by Löwdin's method, and our own script averages over energy, so counts and shares are approximate.", "A shell's centre is the mean energy of the middle 80% of its filled states, over all its element's atoms, and its marks are the means around their 10% and 90% points. Its count includes its share of the bonds, so a formally empty shell has one too.", "In our tests against measurement (in arXiv:1505.05245 and arXiv:2007.11150), r²SCAN put the d states of Zn and Cd 1.6 to 3.2 eV too high.", "Energies are from the Fermi level, and states are counted down to −12 eV, or −17 for Ti 3d and Zn 3d. A shell may have gaps between its marks, so its centre is a mean and needn't be a level. Weight in a distant band can pull a mark far out, and the centre too.", "Densities of states are of both spins, and are converged to about 5%, except beside narrow peaks and in dips. Those at the Fermi level are averaged over about 0.1 eV, so beside a steep edge they take in its tail.", "The rest of the states lies in shells that aren't named, such as most elements' outer s, or in no orbital, as between the atoms. Most metals' empty p shells aren't projected on, so their neighbours' counts and shares take in part of that weight."], "structure": {"cell": {"a": 6.164}, "sites": [["Ti", "4a", 0, 0, 0], ["Cu", "4c", 0.25, 0.25, 0.25], ["Ag", "4d", 0.75, 0.75, 0.75], ["Zn", "4b", 0.5, 0.5, 0.5]], "relaxed_in": "r²SCAN", "starting_structure": "a calculated one from the Open Quantum Materials Database"}, "values": {"filled_shells": {"Ti 3d": {"electrons_per_atom": 3.2, "centre_eV": -1.65, "lower_mark_eV": -5.4, "upper_mark_eV": -0.2}, "Cu 3d": {"electrons_per_atom": 9.7, "centre_eV": -3.2, "lower_mark_eV": -3.9, "upper_mark_eV": -2.6}, "Ag 4d": {"electrons_per_atom": 9.7, "centre_eV": -5.68, "lower_mark_eV": -6.8, "upper_mark_eV": -4.5}, "Zn 3d": {"electrons_per_atom": 10.0, "centre_eV": -7.37, "lower_mark_eV": -7.6, "upper_mark_eV": -6.5}}, "states_at_the_fermi_level_per_eV_per_atom": 0.44, "mean_states_per_eV_per_atom_in_ranges_from_the_fermi_level": {"−1.5 to 0 eV": 0.58, "−0.3 to 0 eV": 0.62, "0 to 0.3 eV": 0.34, "0 to 1.5 eV": 0.87}, "shares_at_the_fermi_level_percent": {"Ti 3d": 69, "Cu 3d": 7, "Ag 4d": 3, "the rest": 20}, "states_at_the_fermi_level_per_eV_per_atom_of_its_element": {"Ti 3d": 1.22, "Cu 3d": 0.12, "Ag 4d": 0.061, "Zn 3d": 0.009}}, "ground_state": {"method": "r²SCAN", "program": "our DFT code", "energy_above_hull_meV_per_atom": 122, "magnetic_order": "none"}, "notes_on_the_results": {"notes": ["Within 1.5 eV of the Fermi level the density of states, per eV and atom and averaged over about 0.1 eV, is highest (2.37) at +1.15 eV. It stays above half of that from +1.02 to +1.38 eV. Within 1.5 eV of the Fermi level it is lowest (0.29) at +0.30 eV."]}, "run_times": {"this_property": ["Our DFT code, r²SCAN single point with density of states (4 atoms, 10×10×10 k-mesh, 18×18×18 k-mesh for the density of states): 30 s on 4 vCPUs (Intel Xeon)."]}}